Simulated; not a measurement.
{"formula": "PtZn2", "space_group": "Immm", "property": "plasma frequency and Fermi velocity", "method": {"name": "r²SCAN", "program": "The DFT code and BoltzTraP2 26.3.1", "known_error": "In our tests on 28 metals, its plasma frequencies missed the measured ones by 13% in the median and were mostly too high, most of all in the magnets Fe and FeSn, at 1.7 and 2.6 times the measured."}, "notes": ["BoltzTraP2 interpolated the bands from 711 irreducible k-points. The sums over the Fermi surface are at 300 K, without spin–orbit coupling. The plasma frequency is Drude's, unscreened. All electrons are taken to have one mean free path λ, which isn't calculated. Correlations that make electrons heavier are left out."], "caution": "The crystal's structure or ground state is in some doubt; see the notes after the results.", "values": {"plasma_frequency_eV": 8.06, "rms_fermi_velocity_1e5_m_per_s": 11.7, "resistivity_times_mean_free_path_1e-16_ohm_m2": 9.0, "lowest_plasma_frequency_eV": 6.59, "highest_plasma_frequency_eV": 8.87, "resistivity_times_mean_free_path_along_best_axis_1e-16_ohm_m2": 7.69, "resistivity_times_mean_free_path_along_worst_axis_1e-16_ohm_m2": 12.8}, "structure": {"cell": {"a": 2.803, "b": 3.719, "c": 8.11}, "sites": [["Pt", "2a", 0, 0, 0], ["Zn", "4i", 0, 0, 0.3353]], "relaxed_in": "r²SCAN", "starting_structure": "a calculated one from the Alexandria database"}, "ground_state": {"method": "r²SCAN", "program": "dft", "energy_above_hull_meV_per_atom": 33, "magnetic_order": "none"}, "notes_on_the_results": {"notes": ["The plasma frequency is 8.87 eV along c, 8.53 along b and 6.59 along a, with a root mean square of 8.06. On their own k-mesh, these sums have 0.25 states per eV and atom at the Fermi level.", "The resistivity times λ is 7.69 × 10⁻¹⁶ Ω m² along c, 8.00 along b and 12.8 along a, with a harmonic mean of 9.00.", "The remaining notes are on the crystal's structure and ground state.", "The crystal lies 33 meV per atom above another structure of this formula, one from Alexandria in space group Cmcm."]}, "run_times": {"this_property": ["r²SCAN single point with band energies, 3 runs (3 atoms, 1,125 k-points): from 12 s (bands at 308 k-points) to 16 s (bands at 711 k-points) on 4 vCPUs (Intel Xeon), summing to 42 s.", "BoltzTraP2, band interpolation and Boltzmann transport, 2 runs (3 atoms, 2 bands): 7 s (308 irreducible k-points) and 8 s (711 irreducible k-points) on 4 vCPUs (Intel Xeon).", "Together these used 3.8 vCPU-minutes."]}}